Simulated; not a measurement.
{"material": "AlN with Mg on 25% of the cation sites and Ge on 25% of the cation sites, stress-free", "wanted": "its permittivity, stiffness and piezoelectric constants", "series": ["AlN with 12 Mg on cation sites and 12 X on cation sites, in a cell of 48 formula units, stress-free: the element X changes", "AlN with 12 X on cation sites and 12 Ge on cation sites, in a cell of 48 formula units, stress-free: the element X changes", "AlN with n Mg on cation sites and n Ge on cation sites, in a cell of 48 formula units, stress-free: the number n changes"], "method": "Plane-wave PAW DFT in our DFT code, at 0 K, in a neutral periodic cell of 48 formula units, Al24Mg12Ge12N48, with a smooth cutoff centred at 570 eV (510 in HSE06). Structures were searched with the learned potential PET-MAD, and relaxed on the forces of r²SCAN+rVV10. The cations are in one fixed quasi-random arrangement. The cell's a and c are relaxed, and it keeps its hexagonal shape. Values in r²SCAN, PBEsol, LDA and HSE06 are each relaxed again in that functional, on its own lattice. Gaps are between the last filled and the first empty level on four k-points that include Γ, after a search for lower electronic states. Optical permittivities and Born charges are by perturbation theory, on k-points that our DFT code refines. The ions' harmonic response, the stiffness and the Berry phases are by finite differences on the k-point (¼, ¼, ¼), and in HSE06 on those four points.", "definitions": "Permittivities are relative and at fixed strain, stiffnesses are at fixed field, and piezoelectric constants are the proper ones. All are those of one domain, with no part from moving walls, hopping defects or a change of phase. Axis 3 is c, from a cation to the anion that it bonds along c, and the tensors are averaged about it. d33f = e33/C33 and e31f = e31 − e33·C13/C33 are a clamped film's, kt² = e33²/(e33² + ε₀·ε33·C33), and the sound speed is the longitudinal one at open circuit. The effective polar frequency is that at which one vibration with all the Born charges' strength would give the ions' part of the permittivity. The shifts are means along axis 3, for a field or a strain along it, and linearity is tested only there. Coordinations are Hoppe's effective ones.", "known_errors": ["Mean errors of r²SCAN+rVV10 against measurements at room temperature, with marks that were set beforehand: undoped wurtzites' stiffness, 5% on 15 values (mark 10%); undoped wurtzites' piezoelectric constants, 17% on 6 values (mark 20%); undoped wurtzites' static permittivity, 8% on 5 values (mark 15%); AlScN's stiffness, 5% on 14 values (mark 10%) and 8% on 6 changes with doping (mark 50%); AlScN's piezoelectric constants e, 10% on 11 values (mark 20%) and 22% on 2 changes with doping (mark 50%); AlScN's piezoelectric constants d, 13% on 7 values (mark 30%); d33 in wurtzite alloys other than AlScN, 57% on 4 values (mark 30%), which misses; their gain in d33, 37% on 6 changes with doping (mark 50%); AlN alloys' coupling, 36% on 7 values (mark 30%) and 65% on 2 changes with doping (mark 50%), which misses; AlN alloys' sound speed, 6% on 5 values (mark 7%) and 20% on 3 changes with doping (mark 50%); AlN alloys' static permittivity, 19% on 8 values (mark 20%); wurtzites' optical permittivity, 12% on 11 values (mark 10%) and 37% on 5 changes with doping (mark 50%), which misses.", "For AlN and its alloys alone, the sizes were off by these amounts: static permittivity −35 to +15% (9 values); constants e −13 to +24% (14 values); constants d −22 to +28% (9 values); coupling −4 to +94% (7 values); stiffness −16 to +14% (19 values); optical permittivity −6 to −3% (3 values).", "Most alloys' measured values are films' or resonators', and laboratories differ by up to about half, so that error may not all be the method's. Strained films, GaN's piezoelectric constants and hosts other than AlN, GaN and ZnO weren't checked against measurements.", "Against denser k-meshes, in three alloys, the semilocal permittivities, stiffnesses and e33 moved by 0.2% at most, and the shears' e by under 2%.", "In 8 polar cells VASP, along our DFT code's patterns of shifts, differed on average by 12.6% in the ions' part of ε33, 1.2% in e33 and 0.3% in C33.", "In 12 nitride alloys, the standard deviation between two or three quasi-random arrangements was 0 to 8% in e33, 1 to 12% in d33f and 0 to 5% in ε33."], "phases": {"wurtzite": {"static_permittivity_33": {"r²SCAN+rVV10": 9.64, "r²SCAN": 9.68, "PBEsol": 10.37, "LDA": 10.05, "HSE06": 9.53}, "static_permittivity_11": {"r²SCAN+rVV10": 8.51, "r²SCAN": 8.54, "PBEsol": 9.13, "LDA": 8.86, "HSE06": 8.4}, "optical_permittivity_33": {"r²SCAN+rVV10": 4.74, "r²SCAN": 4.72, "PBEsol": 5.2, "LDA": 5.07, "HSE06": 4.56}, "optical_permittivity_11": {"r²SCAN+rVV10": 4.57, "r²SCAN": 4.55, "PBEsol": 4.99, "LDA": 4.87, "HSE06": 4.41}, "e33_C_per_m2": {"r²SCAN+rVV10": 1.28, "r²SCAN": 1.22, "PBEsol": 1.31, "LDA": 1.38, "HSE06": 1.28}, "e31_C_per_m2": {"r²SCAN+rVV10": -0.53, "r²SCAN": -0.51, "PBEsol": -0.55, "LDA": -0.58, "HSE06": -0.52}, "e15_C_per_m2": {"r²SCAN+rVV10": -0.32, "r²SCAN": -0.3, "PBEsol": -0.34, "LDA": -0.36, "HSE06": -0.32}, "d33_pm_per_V": {"r²SCAN+rVV10": 5.3, "r²SCAN": 5.0, "PBEsol": 6.0, "LDA": 6.0, "HSE06": 5.3}, "d31_pm_per_V": {"r²SCAN+rVV10": -2.3, "r²SCAN": -2.2, "PBEsol": -2.6, "LDA": -2.6, "HSE06": -2.3}, "d15_pm_per_V": {"r²SCAN+rVV10": -3.2, "r²SCAN": -2.9, "PBEsol": -3.7, "LDA": -3.8, "HSE06": -3.1}, "d33f_pm_per_V": {"r²SCAN+rVV10": 3.9, "r²SCAN": 3.76, "PBEsol": 4.33, "LDA": 4.32, "HSE06": 3.92}, "e31f_C_per_m2": {"r²SCAN+rVV10": -0.91, "r²SCAN": -0.86, "PBEsol": -0.96, "LDA": -1.02, "HSE06": -0.91}, "thickness_coupling_kt2_percent": {"r²SCAN+rVV10": 5.5, "r²SCAN": 5.1, "PBEsol": 5.8, "LDA": 6.3, "HSE06": 5.6}, "C33_GPa": {"r²SCAN+rVV10": 327, "r²SCAN": 326, "PBEsol": 303, "LDA": 319, "HSE06": 327}, "C11_GPa": {"r²SCAN+rVV10": 336, "r²SCAN": 334, "PBEsol": 311, "LDA": 328, "HSE06": 337}, "C12_GPa": {"r²SCAN+rVV10": 124, "r²SCAN": 120, "PBEsol": 118, "LDA": 126, "HSE06": 123}, "C13_GPa": {"r²SCAN+rVV10": 98, "r²SCAN": 95, "PBEsol": 95, "LDA": 101, "HSE06": 98}, "C44_GPa": {"r²SCAN+rVV10": 100, "r²SCAN": 100, "PBEsol": 91, "LDA": 95, "HSE06": 102}, "sound_speed_along_c_km_per_s": {"r²SCAN+rVV10": 9.44, "r²SCAN": 9.42, "PBEsol": 9.13, "LDA": 9.28, "HSE06": 9.44}, "gap_eV": {"r²SCAN+rVV10": 2.23, "r²SCAN": 2.22, "PBEsol": 1.72, "LDA": 1.91, "HSE06": 3.13}, "lattice_constants_A": {"r²SCAN+rVV10": [3.17, 5.078], "r²SCAN": [3.175, 5.086], "PBEsol": [3.18, 5.091], "LDA": [3.153, 5.048], "HSE06": [3.172, 5.074]}, "what_explains_them_in_r²SCAN+rVV10": {"c_over_a": 1.602, "mean_u": 0.3811, "least_and_most_buckling_of_a_column_A": [0.47, 0.69], "volume_per_cation_site_A3": 22.1, "density_g_per_cm3": 3.887, "by_element": {"Al": {"coordination": 3.9, "bond_A": 1.891, "bader_charge_e": 2.5, "born_charge_11_33_e": [2.57, 2.69], "shift_against_N_pm_per_MV_per_cm": 0.22, "shift_against_N_pm_per_percent_of_strain": 0.82}, "Mg": {"coordination": 3.9, "bond_A": 2.042, "bader_charge_e": 1.7, "born_charge_11_33_e": [1.84, 1.99], "shift_against_N_pm_per_MV_per_cm": 0.25, "shift_against_N_pm_per_percent_of_strain": 1.45}, "Ge": {"coordination": 3.8, "bond_A": 1.867, "bader_charge_e": 2.05, "born_charge_11_33_e": [3.05, 3.16], "shift_against_N_pm_per_MV_per_cm": 0.22, "shift_against_N_pm_per_percent_of_strain": 0.73}, "N": {"coordination": 3.7, "bond_A": 1.909, "bader_charge_e": -2.19, "born_charge_11_33_e": [-2.51, -2.63]}}, "largest_shear_stress_that_the_held_shape_leaves_GPa": 0.5, "effective_polar_frequency_11_33_per_cm": [605, 569], "ions'_part_of_the_permittivity_33": {"linear": 4.9, "between fields of ±1 MV/cm": 4.9}, "with_the_ions_clamped": {"e33_C_per_m2": -0.49, "C33_GPa": 432}, "ions'_part_of_e33_C_per_m2": {"linear": 1.76, "between strains of ±0.5%": 1.76}}}}, "changes": {"from": "AlN, stress-free", "the wurtzite phase's static permittivity along c": {"r²SCAN+rVV10": 0.49, "r²SCAN": 0.51, "PBEsol": 0.58, "LDA": 0.52, "HSE06": 0.38, "methods_agree_on_the_sign": "yes"}, "the wurtzite phase's e33, in C/m²": {"r²SCAN+rVV10": -0.23, "r²SCAN": -0.24, "PBEsol": -0.28, "LDA": -0.26, "HSE06": -0.25, "methods_agree_on_the_sign": "yes"}, "the wurtzite phase's d33 with its plane clamped, in pm/V": {"r²SCAN+rVV10": -0.02, "r²SCAN": -0.05, "PBEsol": -0.15, "LDA": -0.11, "HSE06": -0.1, "methods_agree_on_the_sign": "too close to tell"}, "the wurtzite phase's thickness coupling kt², in %": {"r²SCAN+rVV10": -1.3, "r²SCAN": -1.3, "PBEsol": -1.8, "LDA": -1.6, "HSE06": -1.5, "methods_agree_on_the_sign": "yes"}, "the wurtzite phase's C33, in GPa": {"r²SCAN+rVV10": -57, "r²SCAN": -58, "PBEsol": -51, "LDA": -52, "HSE06": -54, "methods_agree_on_the_sign": "yes"}}, "r²SCAN+rVV10_structure_of_the_wurtzite_phase": {"cell_A": [[9.511, 0.0, 0.0], [0.0, 10.983, 0.0], [0.0, 0.0, 10.156]], "fractional_positions": {"Al": "0.9959 0.9986 0.0019; 0.1693 0.2469 0.0005; 0.9973 0.0030 0.5003; 0.1647 0.2489 0.5031; 0.9990 0.1691 0.7487; 0.1601 0.4116 0.7460; 0.9946 0.6658 0.2521; 0.0004 0.4996 0.5066; 0.9988 0.6627 0.7474; 0.3299 0.1662 0.2505; 0.4991 0.4171 0.2528; 0.4972 0.2484 0.5027; 0.5013 0.9250 0.2530; 0.5011 0.9174 0.7496; 0.8352 0.2496 0.9931; 0.6697 0.9992 0.5014; 0.8380 0.2462 0.5052; 0.6664 0.1697 0.7472; 0.8321 0.4167 0.7471; 0.6658 0.4980 0.9981; 0.8329 0.9205 0.2562; 0.6669 0.4978 0.5066; 0.8350 0.7550 0.5023; 0.6701 0.6654 0.7492", "Mg": "0.0044 0.1632 0.2457; 0.1686 0.4121 0.2490; 0.1645 0.9210 0.2417; 0.1675 0.9182 0.7499; 0.3371 0.0017 0.9976; 0.3318 0.0029 0.4980; 0.3377 0.1655 0.7426; 0.5047 0.4128 0.7498; 0.3325 0.4949 0.9994; 0.3321 0.6678 0.7474; 0.6706 0.0017 0.9982; 0.8326 0.7532 0.9970", "Ge": "0.0005 0.4961 0.9960; 0.1681 0.7511 0.0007; 0.1543 0.7567 0.5065; 0.5020 0.2520 0.9970; 0.4996 0.7498 0.9924; 0.3331 0.6617 0.2488; 0.3291 0.4913 0.5084; 0.5050 0.7555 0.5056; 0.6667 0.1663 0.2520; 0.8312 0.4162 0.2513; 0.6687 0.6680 0.2530; 0.8367 0.9219 0.7502", "N": "0.9813 0.9922 0.1821; 0.1776 0.2459 0.1806; 0.9987 0.1678 0.4481; 0.1635 0.4217 0.4499; 0.9874 0.0072 0.6854; 0.1537 0.2533 0.6872; 0.9997 0.1664 0.9397; 0.1523 0.4117 0.9363; 0.9837 0.5036 0.1849; 0.1663 0.7314 0.1900; 0.9959 0.6634 0.4395; 0.1512 0.9089 0.4443; 0.9941 0.4996 0.6910; 0.1521 0.7412 0.6823; 0.0117 0.6578 0.9377; 0.1554 0.9080 0.9550; 0.3477 0.0047 0.2024; 0.5071 0.2524 0.1933; 0.3325 0.1839 0.4358; 0.5008 0.4218 0.4416; 0.3460 0.9903 0.6941; 0.5166 0.2458 0.6782; 0.3402 0.1815 0.9448; 0.5124 0.4123 0.9525; 0.3465 0.5059 0.2017; 0.5027 0.7495 0.1919; 0.3340 0.6693 0.4415; 0.5156 0.9069 0.4364; 0.3235 0.4931 0.6863; 0.5154 0.7510 0.6836; 0.3326 0.6746 0.9500; 0.5082 0.9022 0.9344; 0.6681 0.0043 0.2033; 0.8194 0.2599 0.1843; 0.6688 0.1681 0.4374; 0.8330 0.4171 0.4371; 0.6715 0.9999 0.6893; 0.8323 0.2532 0.6916; 0.6674 0.1784 0.9363; 0.8343 0.4206 0.9401; 0.6680 0.5038 0.1947; 0.8272 0.7497 0.2036; 0.6652 0.6646 0.4397; 0.8320 0.9161 0.4443; 0.6812 0.5083 0.6857; 0.8342 0.7522 0.6912; 0.6542 0.6582 0.9377; 0.8424 0.9209 0.9274"}}, "run_times": ["one phase's search with PET-MAD, and its r²SCAN+rVV10 relaxations in our DFT code, 2 runs (96 atoms): 113 to 203 s each on 8 vCPUs (AMD EPYC, Intel Xeon).", "r²SCAN+rVV10 relaxations and responses to fields and strains, for 1 phase, in our DFT code (96 atoms): 1,605 s on 16 vCPUs (Intel Xeon).", "the phases relaxed again in r²SCAN, in our DFT code, with steps from PET-MAD (96 atoms): 52 s on 8 vCPUs (Intel Xeon).", "r²SCAN relaxations and responses to fields and strains, for 1 phase, in our DFT code (96 atoms): 766 s on 16 vCPUs (Intel Xeon).", "the phases relaxed again in PBEsol, in our DFT code, with steps from PET-MAD (96 atoms): 32 s on 8 vCPUs (AMD EPYC).", "PBEsol relaxations and responses to fields and strains, for 1 phase, in our DFT code (96 atoms): 1,433 s on 16 vCPUs (Intel Xeon).", "the phases relaxed again in LDA, in our DFT code, with steps from PET-MAD (96 atoms): 38 s on 8 vCPUs (AMD EPYC).", "LDA relaxations and responses to fields and strains, for 1 phase, in our DFT code (96 atoms): 425 s on 16 vCPUs (Intel Xeon).", "HSE06 relaxations and responses to fields and strains, for 1 phase, in our DFT code (96 atoms): 5,341 s on 16 vCPUs (Intel Xeon)."]}